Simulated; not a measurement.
{"formula": "LiNi(SO4)F", "space_group": "P-1", "property": "electric field gradients and quadrupole couplings", "method": {"name": "r²SCAN+U (U = 2.4 eV on Ni)", "program": "our DFT code", "known_error": "In our tests on 74 crystals, none a known magnet or with a U, 83 quadrupole couplings lay typically 10% from the measured ones, but small ones can be far off, and in four salts with nearly degenerate d orbitals Fe's Mössbauer splittings were mostly 1.6 to 3 times too large."}, "notes": ["The gradients are for atoms at rest. Vzz is the tensor's principal value of largest size. A coupling is the size of eQVzz/h, for the isotope's tabulated quadrupole moment Q (Stone, IAEA, INDC(NDS)-0833, 2021). A site's number counts its element's sites in the structure's order.", "The gradients are those of the magnetic state, whose order, uneven filling of the orbitals or slight distortion can give a site a gradient or an asymmetry that the structure's symmetry forbids. Where it makes a site's atoms differ, the largest is given. An NQR line leaves out the hyperfine field of that order, which would split it.", "The remaining notes are on the crystal's structure and ground state.", "In our tests on oxides of divalent Mn or Ni, the gap in r²SCAN with a U was mostly too narrow, by up to 1.8 eV.", "r²SCAN+U can choose the wrong magnetic order, or give one to a crystal that really has none."], "caution": "Some of these results are doubtful; see the notes after them.", "values": {"sites": {"Li": {"Vzz_1e21_V_per_m2": -0.135, "asymmetry": 0.75, "Vzz_axis": "at 44° to its shortest bond (to F)", "isotope": "7Li", "quadrupole_coupling_size_MHz": 0.131, "highest_NQR_line_MHz": 0.071}, "Ni1": {"Vzz_1e21_V_per_m2": -3.37, "asymmetry": 0.51, "isotope": "61Ni", "quadrupole_coupling_size_MHz": 13.2, "highest_NQR_line_MHz": 6.89}, "Ni2": {"Vzz_1e21_V_per_m2": -2.84, "asymmetry": 0.14, "isotope": "61Ni", "quadrupole_coupling_size_MHz": 11.1, "highest_NQR_line_MHz": 5.58}, "S": {"Vzz_1e21_V_per_m2": -0.97, "asymmetry": 0.4, "isotope": "33S", "quadrupole_coupling_size_MHz": 1.63, "highest_NQR_line_MHz": 0.837}, "O1": {"Vzz_1e21_V_per_m2": 14.1, "asymmetry": 0.26, "isotope": "17O", "quadrupole_coupling_size_MHz": 8.72, "highest_NQR_line_MHz": 2.58}, "O2": {"Vzz_1e21_V_per_m2": 14.3, "asymmetry": 0.19, "isotope": "17O", "quadrupole_coupling_size_MHz": 8.87, "highest_NQR_line_MHz": 2.64}, "O3": {"Vzz_1e21_V_per_m2": 14.3, "asymmetry": 0.3, "isotope": "17O", "quadrupole_coupling_size_MHz": 8.86, "highest_NQR_line_MHz": 2.61}, "O4": {"Vzz_1e21_V_per_m2": 14.3, "asymmetry": 0.12, "isotope": "17O", "quadrupole_coupling_size_MHz": 8.84, "highest_NQR_line_MHz": 2.64}, "F": {"Vzz_1e21_V_per_m2": 8.76, "asymmetry": 0.8}}}, "structure": {"cell": {"a": 5.122, "b": 5.377, "c": 7.135, "alpha": 106.87, "beta": 107.74, "gamma": 98.75}, "sites": [["Li", "2i", 0.2793, 0.6451, 0.2957], ["Ni", "1a", 0, 0, 0], ["Ni", "1b", 0, 0, 0.5], ["S", "2i", 0.3239, 0.6456, 0.7531], ["O", "2i", 0.0921, 0.6507, 0.8373], ["O", "2i", 0.2849, 0.7875, 0.6006], ["O", "2i", 0.3167, 0.3619, 0.6419], ["O", "2i", 0.3977, 0.2353, 0.0746], ["F", "2i", 0.1238, 0.917, 0.2583]], "relaxed_in": "r²SCAN+U (U = 2.4 eV on Ni)", "starting_structure": "a calculated one from the Open Quantum Materials Database"}, "ground_state": {"method": "r²SCAN+U", "program": "our DFT code", "energy_above_hull_meV_per_atom": 1, "magnetic_order": "antiferromagnetic"}, "notes_on_the_results": {"notes": ["The gradient at Ni1 and Ni2 is less sure than the known error says. In our repeats of gradients over 0.3 × 10²¹ V/m² that passed our other checks, our DFT code's and VASP's sizes differed by over a quarter at 17 of 48 sites of Ni and 12 of 44 of Ir, against 4% of all others.", "Where the asymmetry is near 1, Vzz's sign and axis say little."]}, "run_times": {"this_property": ["Our DFT code, r²SCAN+U single point with electric field gradients (32 atoms, 135 k-points, spin-polarised): 54 s on 16 vCPUs (AMD EPYC)."]}}